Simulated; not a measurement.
{"formula": "BaBeNpN3", "space_group": "P-1", "property": "relaxed structure and formation energy", "method": {"name": "r²SCAN", "program": "dft", "known_error": "On compounds of Pa to Cm in our tests, with or without rVV10, it missed over 50 measured formation enthalpies by 0.07 to 0.08 eV per atom and 147 volumes by 2.2% on average."}, "notes": ["A learned potential took the relaxation's first steps, and DFT finished it. No distortion of lower symmetry was looked for, except any that an order of spins or orbitals brings, so the crystal may be unstable against one.", "The values with spin–orbit coupling rest on a further run, with no atom moved and the spins started along c. All the others leave it out. With Pa to Cm we haven't tested the coupling's effect on the formation energy against measurement, and it can differ much between functionals and between programs.", "The hull is built from a list of measured and predicted phases of these elements, in the same method. Most of those were relaxed by a learned potential and then loosely by DFT, which in a few left the potential's cell as it was.", "In our tests the cohesive energies of Th to Cm missed by up to 1 eV per atom.", "A label such as N1 counts that element's sites, in the structure's order.", "The formation energy is relative to bcc Ba, hcp Be, α-Np and N₂ molecules.", "Our list of phases has no other structure of this formula, so none was compared.", "A partly filled 5f shell has several states in r²SCAN, and a calculation can end in one that is up to 0.1 eV per atom above the lowest, with another gap and another ranking of the magnetic orders. An order of the 5f electrons can distort a crystal far more here than it really does: in our tests it strained a cubic one by 3.5%.", "The moments on neptunium are the spins alone, without the orbital moment, which opposes the spin and is usually as large or larger. The real moments on neptunium, and their order, may be quite different, or they may vanish.", "Neptunium has no stable isotope, so this crystal is radioactive.", "With spin–orbit coupling a gap in r²SCAN is usually too narrow, so it needn't be nearer the real one than the gap without.", "r²SCAN can choose the wrong magnetic order, or give one to a crystal that really has none."], "caution": "Some of these results are doubtful; see the notes after them.", "values": {"formation_energy_eV_per_atom": -1.263, "energy_above_hull_meV_per_atom": 28, "cohesive_energy_eV_per_atom": 5.36, "band_gap_eV": 0.65, "gap_is_direct": false, "least_direct_gap_eV": 0.75, "density_g_per_cm3": 7.4, "volume_Å3_per_atom": 15.9, "magnetic_order": "ferromagnetic", "kind_of_order_is_decided_in_this_method": false, "net_moment_μB_per_formula_unit": 2.0, "formation_energy_with_spin_orbit_eV_per_atom": -1.284, "band_gap_with_spin_orbit_eV": 0.51, "dimensions_of_bonding": 3, "is_polar": false, "nearest_neighbours_Å": {"Be–N": 1.63, "Np–N": 2.05, "Ba–N": 2.79}, "neighbours": {"Ba": "7 N at 2.79 to 3.15 Å and 2 Be at 3.10 and 3.12 Å [1 more N at 3.65 Å]", "Be": "3 N (1 at 1.63, 1 at 1.66 and 1 at 1.76 Å) [BeN₃, with angles of 104, 112 and 129°]", "Np": "6 N at 2.05 to 2.45 Å, 3 Be (1 at 2.67, 1 at 2.95 and 1 at 3.60 Å) and 4 Np (1 at 3.49, 1 at 3.51 and 2 at 3.60 Å) [NpN₆ octahedron, uneven bonds, angles 78 to 109°]", "N1": "1 Be at 1.63 Å, 2 Np at 2.32 and 2.35 Å and 3 Ba (1 at 2.79, 1 at 2.89 and 1 at 3.15 Å)", "N2": "3 Np (1 at 2.05 and 2 at 2.45 Å) and 2 Ba at 2.92 and 2.96 Å", "N3": "2 Be at 1.66 and 1.76 Å (76° apart), 1 Np at 2.13 Å and 2 Ba at 2.91 and 2.93 Å"}, "shortest_distances_of_other_pairs_Å": {"Be–Be": 2.1, "Ba–Ba": 3.6, "Ba–Np": 3.83}, "lowest_mixture_of_other_formulas": [{"formula": "Ba3Np4N9", "space_group": "R-3m", "share_of_atoms": 0.444, "formation_energy_eV_per_atom": -1.346, "structure_is_by_analogy": true}, {"formula": "BaBe2N2", "space_group": "I4/mcm", "share_of_atoms": 0.417, "formation_energy_eV_per_atom": -1.147, "structure_is_from": "the Materials Project"}, {"formula": "Np2N3", "space_group": "Ia-3", "share_of_atoms": 0.139, "formation_energy_eV_per_atom": -1.549, "structure_is_from": "the Materials Project"}], "energy_above_that_mixture_meV_per_atom": 28}, "structure": {"cell": {"a": 3.599, "b": 7.328, "c": 7.66, "alpha": 70.93, "beta": 88.38, "gamma": 88.32}, "sites": [["Ba", "2i", 0.2138, 0.2445, 0.2953], ["Be", "2i", 0.3049, 0.6121, 0.4445], ["Np", "2i", 0.2539, 0.1629, 0.8201], ["N", "2i", 0.2395, 0.8452, 0.3713], ["N", "2i", 0.2565, 0.8699, 0.9544], ["N", "2i", 0.3017, 0.4596, 0.6601]], "relaxed_in": "r²SCAN", "before_relaxation": {"source": "a calculated one from the Alexandria database", "space_group": "P2_1/m", "cell": {"a": 7.456, "b": 3.468, "c": 7.591, "beta": 107.75}, "sites": [["Ba", "2e", 0.2469, 0.25, 0.2033], ["Be", "2e", 0.602, 0.25, 0.0683], ["Np", "2e", 0.1655, 0.25, 0.6757], ["N", "2e", 0.462, 0.25, 0.8462], ["N", "2e", 0.8425, 0.25, 0.136], ["N", "2e", 0.8577, 0.25, 0.5276]]}}, "notes_on_the_results": {"notes": ["The crystal's relaxation began in space group P2_1/m with 12 atoms in the primitive cell, and didn't keep that symmetry.", "Through its 7 N, Ba shares faces with 2 Ba, edges with 2 Ba, 2 Be and 4 Np, and corners with 3 Be and 6 Np. Through its 3 N, Be shares edges with 2 Ba, 1 Be and 1 Np, and corners with 3 Ba and 2 Np. Through its 6 N, Np shares edges with 4 Ba, 1 Be and 4 Np, and corners with 6 Ba and 2 Be.", "The magnetic order is undecided, since an order that lay near or below parallel spins in rougher runs has no final run on this structure.", "The band gap is indirect, from a point near k = (0.3, 0, 0.01) to Γ. Both edges of the gap belong to the majority spin. The least direct gap within one spin lies at Γ. r²SCAN puts the filled 5f levels of neptunium too high and the empty ones too low, so the real gap may be much wider than r²SCAN's. Here k is in the reciprocal axes of the conventional cell.", "Spin–orbit coupling changes the gap by at most a third, and on average narrows the direct gaps by under a third of the least one, so the bands are taken not to be inverted by it."]}, "run_times": {"relaxation_and_ground_state": ["The learned potential PET-OMat, first guess at the structure, which DFT may not use (12 atoms): 9 s on 4 vCPUs (Intel Xeon).", "r²SCAN single point, 2 runs (12 atoms): 34 s (168 k-points, light settings) and 38 s (48 k-points, spin-polarised) on 4 vCPUs (Intel Xeon).", "r²SCAN single point, 55 runs (spin-polarised): from 11 s (24 atoms, 80 k-points, light settings) to 18 min (24 atoms, 288 k-points) on 16 vCPUs, summing to 86 min.", "r²SCAN single point (24 atoms, 288 k-points, spin-polarised): 26 min on 32 vCPUs (Intel Xeon).", "r²SCAN relaxation, 7 runs (spin-polarised): from 3.0 min (12 atoms, 216 k-points, 8 steps) to 31 min (24 atoms, 60 k-points, 30 steps) on 16 vCPUs, summing to 71 min.", "r²SCAN relaxation, 2 runs (24 atoms, spin-polarised): 11 min (48 k-points, 11 steps) and 84 min (288 k-points, 8 steps) on 32 vCPUs (Intel Xeon).", "r²SCAN relaxation, with its SCF unconverged, 2 runs (24 atoms, spin-polarised): 1.9 min (48 k-points) and 26 min (288 k-points) on 16 vCPUs (Intel Xeon).", "r²SCAN single point, with its SCF unconverged (24 atoms, 288 k-points, spin-polarised): 18 min on 16 vCPUs (Intel Xeon).", "r²SCAN single point with band energies, 3 runs (12 atoms, spin-polarised): from 98 s (63 k-points, bands at 20 k-points) to 7.3 min (210 k-points, bands at 22 k-points) on 16 vCPUs (Intel Xeon), summing to 15 min.", "r²SCAN+SOC single point with band energies, 2 runs (12 atoms, 63 k-points): 12 min (bands at 20 k-points) and 24 min (with a search for the band edges over many further k-points) on 16 vCPUs (Intel Xeon).", "Together these used 132 vCPU-hours."]}}